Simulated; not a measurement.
{"formula": "MgF2", "space_group": "P4_2/mnm", "property": "point defect", "of": {"defect": "interstitial Li"}, "method": {"name": "DD-RSH-CAM supercell at one k-point, with the atoms held where r²SCAN left them after a search in PBEsol, and corrected for its size", "program": "VASP 6.6.1, with our DFT code for the band gap and the permittivities, and pydefect 0.10.1 for the correction", "known_error": "This sort of defect wasn't checked systematically, but donors' levels deeper than 0.1 eV were 0.4 eV from measured ones on average, and anion vacancies' 0.2 eV."}, "notes": ["Charges from +1 to −1 were calculated, in a supercell of 78 atoms whose images lie 9.7 Å apart. There, at one mean-value k-point, away from Γ, VASP relaxed eight defect structures with PBEsol, and then, with r²SCAN, the best at each charge that the defect held. A relaxation stops, often at its first step in the second functional, once it is predicted to gain under 4 meV more in the first or 8 meV in the second, and that gain is counted. One that runs out of steps may have up to 50 meV left. The size correction (after Kumagai and Oba) uses a static permittivity of 4.6 to 5.4 by axis.", "Only its likeliest places were calculated, so a lower one may have been missed. Only the nearest neighbours are listed, so longer bonds may be left out.", "In our tests on seven alkali halides, DD-RSH-CAM's gap was within 0.45 eV of the measured one in five, and 0.8 and 1.3 eV too wide in the two fluorides. So this gap may be too wide, and levels may lie nearer one edge or both than is given.", "The remaining notes are on the crystal's structure and ground state.", "The gap of a halide in r²SCAN is typically 25 to 35% too narrow, by our tests."], "caution": "Some of these results are doubtful; see the notes after them.", "structure": {"cell": {"a": 4.622, "c": 3.046}, "sites": [["Mg", "2a", 0, 0, 0], ["F", "4f", 0.303, 0.303, 0]], "relaxed_in": "r²SCAN", "starting_structure": "a calculated one from the Materials Project"}, "values": {"host_band_gap_eV": 14.24, "stable_charges": [1, 0], "further_charges_may_be_stable": true, "transition_levels": [{"charges": "+1/0", "above_valence_band_eV": null, "below_conduction_band_eV": null}]}, "ground_state": {"method": "r²SCAN", "program": "our DFT code", "energy_above_hull_meV_per_atom": 0, "magnetic_order": "none"}, "notes_on_the_results": {"notes": ["VASP then ran DD-RSH-CAM on two of the defect's structures and on the perfect cell, with the atoms held. Those are the states that were stable in r²SCAN or might become so, and the hybrid hasn't tested any other charge. The valence-band top is the perfect cell's highest level, moved by r²SCAN's step from its k-point to the true top, and the gap of 14.2 eV is DD-RSH-CAM's by our DFT code. DD-RSH-CAM's share of exact exchange falls from 100% at short range to 51% at long range, which is the inverse of the crystal's electronic permittivity, and is half way between at 0.3 Å.", "As the Fermi level rises through the gap, the defect's charge goes from +1 to 0. (+1/0) isn't settled: at a charge of 0, no state was found that holds its electron, but with a calculated band mass of 0.53 free-electron masses that would be bound too tightly for a hydrogen-like model. It isn't known whether the defect can turn negative.", "Counting from the valence-band top, the study from r²SCAN's energies, in HSE06's gap of 9.5 eV, has (+1/0) not settled.", "At a charge of +1, it has 6 F at 1.79 to 2.10 Å.", "In DD-RSH-CAM some of the charge is in a band at a charge of 0, so that state is left out.", "These further numbers aren't settled. A state at a charge of 0 isn't counted, since some of the charge is in a band. If it is counted, then by DD-RSH-CAM's own states, at +1 and 0, (+1/0) lies 0.89 eV below the conduction-band bottom. The energy of so spread an electron depends on the cell. At its one k-point, the perfect crystal's lowest empty level lies 0.52 eV above the conduction-band bottom, and the electron gains up to 0.95 eV by exchange with itself.", "The remaining notes are on the crystal's structure and ground state.", "The crystal's relaxation began in space group Pnnm with 6 atoms in the primitive cell, and ended within 0.03 Å of the higher symmetry of space group P4_2/mnm."]}, "run_times": {"this_property": ["Our DFT code, r²SCAN DFPT permittivity and Born charges with their ground state (6 atoms, 128 k-points, further k-points of its own for the field's response): 8 s on 4 vCPUs (AMD EPYC).", "Our DFT code, RPA@r²SCAN dielectric matrix at one q-point with its ground state (6 atoms, 8 k-points, 584 empty bands, 150 eV screening cutoff): 6 s on 4 vCPUs (AMD EPYC).", "Our DFT code, DD-RSH-CAM single point (6 atoms, 108 k-points): 8 s on 16 vCPUs (AMD EPYC).", "Our DFT code, DD-RSH-CAM's screened stand-in single point with band energies (6 atoms, 108 k-points, bands at 2 k-points): 13 s on 16 vCPUs (AMD EPYC).", "Our DFT code, r²SCAN single point (6 atoms, 128 k-points): 4 s on 4 vCPUs (AMD EPYC).", "Our DFT code, HSE06 single point with band energies (6 atoms, 108 k-points, bands at 2 k-points): 10 s on 16 vCPUs (AMD EPYC).", "Our DFT code, r²SCAN single point with band energies (6 atoms, 490 k-points, bands at 4 k-points): 8 s on 4 vCPUs (AMD EPYC).", "Our DFT code, r²SCAN DFPT Γ-point phonons, permittivity and Born charges with their ground state (6 atoms, 128 k-points, further k-points of its own for the field's response): 13 s on 4 vCPUs (AMD EPYC).", "pydefect, finite-size charge corrections, 9 runs: 2 to 3 s each on 4 vCPUs (AMD EPYC), summing to 25 s.", "Its runs, timed or not, include those on the perfect crystal, and the semilocal search for the defect's structures."]}}